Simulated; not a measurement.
{"material": "KTaO₃/CaZr₀.₂₅Hf₀.₇₅O₃ on CaZr₀.₂₅Hf₀.₇₅O₃(001)", "family": "junctions of perovskite oxides", "design": {"substrate": "CaZr0.25Hf0.75O3", "face": "001", "first": "KTaO3", "second": "CaZr0.25Hf0.75O3"}, "junction": "KTaO₃/CaZr₀.₂₅Hf₀.₇₅O₃ on CaZr₀.₂₅Hf₀.₇₅O₃(001)", "structure": "perovskite", "substrate": "CaZr₀.₂₅Hf₀.₇₅O₃", "face": "(001)", "method": {"program": "dft", "version": "0.2.0 for most permittivities and relaxations of superlattices", "settings": "PAW at 520 eV. Each layer is relaxed in r²SCAN as a strained bulk crystal. Its band edges are those of a dielectric-dependent hybrid, which is PBE0 with its share of exact exchange set once to the inverse of the layer's electronic permittivity in r²SCAN. r²SCAN adds the shifts from a finer k-mesh and from spin–orbit coupling. The potentials at the atoms of an r²SCAN superlattice line up the two layers, whose middles are held while the interfaces relax, and the barriers are the mean of its two interfaces'."}, "check_against_measurements": {"summary": "The barrier for holes was compared with five measured junctions (Schafranek et al., 2011; Treske et al., 2015; Baniecki et al., 2017; Kim et al., 2019; Hoffmann et al., 2026), which are too few for a verdict. Two of the five are photoemission values that their authors think 0.3 and 0.4 eV too small, and two more junctions were left out since laboratories disagree. Its mean error was 0.58 eV in a value, more than the measured values' mean size of 0.34 eV, and 0.43 eV in a change between two junctions, which beats predicting no change (0.73 eV) only through one of the five. Two barriers calculated as 1.1 eV were measured as 0.16 and 0.30 eV, and one calculated as −0.54 eV as 0.15 eV. HSE06, which hadn't been chosen beforehand, did better on the same five, with 0.37 eV in a value and 0.16 eV in a change. The barrier for electrons did worse than predicting no change, with a mean error of 1.2 eV on six junctions, whose values were derived from valence offsets and gaps, or from tunnelling fits that their authors call underestimates (Kim et al., 2017 and 2019; Cho et al., 2021). Alloys and the gaps are unchecked.", "properties": {"barrier for holes": {"bar": "missed, with too few cases, an error in a change of 0.43 eV, against a bar of 0.35 and 0.73 for predicting no change, and an error in a value of 0.58 eV, against a bar of 0.17", "least_change_taken_as_resolved": "0.75 eV"}}, "failed": {"barrier for electrons": "an error in a change of 0.83 eV, against a bar of 0.13 and 0.27 for predicting no change"}}, "warnings": "An alloy is one small ordered cell, the interfaces are undoped, and the atoms don't vibrate. Whether a layer could be grown, or would relax its strain, separate or take another structure, is untested. Each bulk layer keeps a centre of inversion, so a ferroelectric is calculated unpolarised. The superlattice's free planes can polarise. In five junctions with a titanate, barring their moves in the plane changed the r²SCAN line-up by up to 0.05 eV. Relaxed in the DFT code's r²SCAN, eleven alloys' lattice constants lay from 0.1% below to 0.8% above the interpolated ones, so an alloy's strains can be out by that much. Two B cations in equal amounts are in rock-salt order, whose gap may be far from a random alloy's. The layers share an AO plane at one interface and a BO₂ plane at the other, and the barriers are the mean of the two. Those planes leave no charge even where the cations' valences differ, so any electron gas is left out.", "definitions": "The barrier for electrons is the second layer's conduction edge less the first's, and that for holes is the first's valence edge less the second's. Of the four methods, the last is the result, and the only one that the check against measurements speaks of. The substrate only sets the lattice in the plane. Strain is positive under tension, against a lattice that in an alloy is interpolated linearly between calculated ones.", "barriers_from_the_first_layer_into_the_second_eV": {"r²SCAN": {"electrons": 2.115, "holes": 0.052}, "HSE06": {"electrons": 2.229, "holes": 0.08}, "dielectric-dependent hybrid": {"electrons": 2.342, "holes": 0.301}, "that hybrid with spin–orbit coupling": {"electrons": 2.472, "holes": 0.267}}, "calculated_alignment": "straddling (type I)", "layers": [{"material": "KTaO₃", "is_an_ordered_model_of_an_alloy": false, "strains_along_the_cell_vectors_in_the_plane_percent": [0.09, 0.09], "principal_strains_in_the_plane_percent": [0.09, 0.09], "strain_along_the_growth_percent": -0.03, "mean_bonds_A": {"Ta–O": 1.996}, "mean_B_O_B_angles_degrees": {"in the plane": 180.0, "across the plane": 180.0}, "electronic_permittivity_r2scan": 4.91, "share_of_exact_exchange": 0.204, "orbitals_of_the_edges_r2scan": {"valence": {"O 2p": 1.0}, "conduction": {"Ta 5d": 1.0}}, "gap_eV": {"r²SCAN": 2.62, "HSE06": 3.573, "dielectric-dependent hybrid": 3.915, "that hybrid with spin–orbit coupling": 3.769}, "structure_before_relaxing_A": {"symbols": ["O", "O", "O", "O", "O", "O", "O", "O", "O", "O", "O", "O", "Ta", "Ta", "Ta", "Ta", "K", "K", "K", "K"], "cell": [[5.648, 0.0, 0.0], [0.0, 5.648, 0.0], [0.0, 0.0, 7.975761]], "positions": [[1.2708, 1.5532, -0.199404], [4.0948, 1.2708, 0.199404], [1.5532, 4.3772, -0.199404], [4.3772, 4.0948, 0.199404], [0.282386, 0.0, 1.99394], [2.541614, 2.824, 1.99394], [1.2708, 1.5532, 4.187284], [4.0948, 1.2708, 3.788476], [1.5532, 4.3772, 4.187284], [4.3772, 4.0948, 3.788476], [-0.282386, 0.0, 5.98182], [3.106386, 2.824, 5.98182], [0.0, 0.0, 0.0], [2.824, 2.824, 0.0], [0.0, 0.0, 3.98788], [2.824, 2.824, 3.98788], [2.824, 0.0, 1.99394], [0.0, 2.824, 1.99394], [2.824, 0.0, 5.98182], [0.0, 2.824, 5.98182]]}, "structure_after_relaxing_A": {"symbols": ["O", "O", "O", "O", "O", "O", "O", "O", "O", "O", "O", "O", "Ta", "Ta", "Ta", "Ta", "K", "K", "K", "K"], "cell": [[5.648, 0.0, 0.0], [0.0, 5.648, 0.0], [0.0, 0.0, 7.977788]], "positions": [[1.411997, 1.412006, 7.97777], [4.235997, 1.411994, 1.8e-05], [1.412003, 4.236006, 7.97777], [4.236003, 4.235994, 1.8e-05], [2.5e-05, 2e-06, 1.994447], [2.823975, 2.824002, 1.994447], [1.411997, 1.412006, 3.988912], [4.235997, 1.411994, 3.988876], [1.412003, 4.236006, 3.988912], [4.236003, 4.235994, 3.988876], [5.647975, -2e-06, 5.983341], [2.824025, 2.823998, 5.983341], [0.0, 0.0, 0.0], [2.824, 2.824, 0.0], [0.0, 0.0, 3.988894], [2.824, 2.824, 3.988894], [2.824014, -1e-06, 1.994447], [-1.4e-05, 2.823999, 1.994447], [2.823986, 1e-06, 5.983341], [1.4e-05, 2.824001, 5.983341]]}}, {"material": "CaZr₀.₂₅Hf₀.₇₅O₃", "is_an_ordered_model_of_an_alloy": true, "strains_along_the_cell_vectors_in_the_plane_percent": [0.0, 0.0], "principal_strains_in_the_plane_percent": [0.0, 0.0], "strain_along_the_growth_percent": -0.03, "mean_bonds_A": {"Zr–O": 2.096, "Hf–O": 2.083}, "mean_B_O_B_angles_degrees": {"in the plane": 146.9, "across the plane": 145.3}, "electronic_permittivity_r2scan": 4.13, "share_of_exact_exchange": 0.242, "orbitals_of_the_edges_r2scan": {"valence": {"O 2p": 0.983, "Hf 5p": 0.007, "Hf 4f": 0.008}, "conduction": {"O 2p": 0.035, "Zr 4d": 0.402, "Hf 5d": 0.56}}, "gap_eV": {"r²SCAN": 4.787, "HSE06": 5.883, "dielectric-dependent hybrid": 6.558, "that hybrid with spin–orbit coupling": 6.508}, "structure_before_relaxing_A": {"symbols": ["O", "O", "O", "O", "O", "O", "O", "O", "O", "O", "O", "O", "Zr", "Hf", "Hf", "Hf", "Ca", "Ca", "Ca", "Ca"], "cell": [[5.648, 0.0, 0.0], [0.0, 5.648, 0.0], [0.0, 0.0, 7.988]], "positions": [[1.2708, 1.5532, -0.199687], [4.0948, 1.2708, 0.199687], [1.5532, 4.3772, -0.199687], [4.3772, 4.0948, 0.199687], [0.282418, 0.0, 1.997], [2.541582, 2.824, 1.997], [1.2708, 1.5532, 4.193687], [4.0948, 1.2708, 3.794313], [1.5532, 4.3772, 4.193687], [4.3772, 4.0948, 3.794313], [-0.282418, 0.0, 5.991], [3.106418, 2.824, 5.991], [0.0, 0.0, 0.0], [2.824, 2.824, 0.0], [0.0, 0.0, 3.994], [2.824, 2.824, 3.994], [2.824, 0.0, 1.997], [0.0, 2.824, 1.997], [2.824, 0.0, 5.991], [0.0, 2.824, 5.991]]}, "structure_after_relaxing_A": {"symbols": ["O", "O", "O", "O", "O", "O", "O", "O", "O", "O", "O", "O", "Zr", "Hf", "Hf", "Hf", "Ca", "Ca", "Ca", "Ca"], "cell": [[5.648, 0.0, 0.0], [0.0, 5.648, 0.0], [-0.001855, 0.005877, 7.985278]], "positions": [[1.127236, 1.71018, 7.5447], [3.939558, 1.128748, 0.439665], [1.706587, 4.525129, 7.545613], [4.518909, 3.943697, 0.440578], [0.586952, 0.217951, 2.005781], [2.241248, 3.037347, 1.997139], [1.132701, 1.692105, 4.429077], [3.956896, 1.138563, 3.558217], [1.689249, 4.515314, 4.427061], [4.513444, 3.961772, 3.556202], [5.059192, -0.212074, 5.979497], [3.404896, 2.61653, 5.988139], [0.0, -0.0, -0.0], [2.824, 2.824, -0.0], [-0.000928, 0.002938, 3.992639], [2.823072, 2.826938, 3.992639], [2.881952, -0.255074, 2.002145], [-0.058531, 2.570894, 2.003395], [2.764192, 0.26095, 5.983133], [0.056676, 3.082983, 5.981883]]}}], "superlattice": {"thicknesses_A": {"CaZr₀.₂₅Hf₀.₇₅O₃": 22.0, "KTaO₃": 25.9}, "atoms_held": [1, 3, 6, 8, 11, 14, 17, 20, 23, 26, 29, 31, 34, 36, 39, 42, 45, 48, 51, 53, 56, 59, 63, 66, 70, 73, 76, 79, 82, 85, 89, 92, 95, 98, 102, 105, 108, 111, 115, 118], "structure_before_relaxing_A": {"symbols": ["O", "O", "O", "O", "O", "O", "O", "O", "O", "O", "O", "O", "O", "O", "O", "O", "O", "O", "O", "O", "O", "O", "O", "O", "O", "O", "O", "O", "O", "O", "O", "O", "O", "Zr", "Zr", "Zr", "Hf", "Hf", "Hf", "Hf", "Hf", "Hf", "Hf", "Hf", "Ca", "Ca", "Ca", "Ca", "Ca", "Ca", "Ca", "Ca", "Ca", "Ca", "Ca", "O", "O", "O", "O", "O", "O", "O", "O", "O", "O", "O", "O", "O", "O", "O", "O", "O", "O", "O", "O", "O", "O", "O", "O", "O", "O", "O", "O", "O", "O", "O", "O", "O", "O", "O", "O", "O", "O", "O", "Ta", "Ta", "Ta", "Ta", "Ta", "Ta", "Ta", "Ta", "Ta", "Ta", "Ta", "Ta", "Ta", "K", "K", "K", "K", "K", "K", "K", "K", "K", "K", "K", "K", "K"], "cell": [[5.648, 0.0, 0.0], [0.0, 5.648, 0.0], [-0.005101, 0.016162, 47.887326]], "positions": [[1.12399, 1.720465, 47.446747], [1.127236, 1.71018, 7.5447], [1.125381, 1.716057, 15.529978], [3.937703, 1.134625, 8.424943], [3.935848, 1.140502, 16.410221], [1.703341, 4.535414, 47.44766], [1.706587, 4.525129, 7.545613], [1.704732, 4.531006, 15.530891], [4.517054, 3.949574, 8.425856], [4.515199, 3.955451, 16.411134], [0.586952, 0.217951, 2.005781], [0.585097, 0.223828, 9.991059], [0.583242, 0.229705, 17.976337], [2.241248, 3.037347, 1.997139], [2.239393, 3.043224, 9.982417], [2.237538, 3.049101, 17.967695], [1.132701, 1.692105, 4.429077], [1.130846, 1.697982, 12.414355], [1.128991, 1.703859, 20.399633], [3.956896, 1.138563, 3.558217], [3.955041, 1.14444, 11.543495], [3.953186, 1.150317, 19.528773], [1.689249, 4.515314, 4.427061], [1.687394, 4.521191, 12.412339], [1.685539, 4.527068, 20.397617], [4.513444, 3.961772, 3.556202], [4.511589, 3.967649, 11.54148], [4.509734, 3.973526, 19.526758], [5.059192, 5.435926, 5.979497], [5.057337, 5.441803, 13.964775], [3.404896, 2.61653, 5.988139], [3.403041, 2.622407, 13.973417], [3.401186, 2.628284, 21.958695], [0.0, 0.0, -0.0], [5.646145, 0.005877, 7.985278], [5.64429, 0.011754, 15.970556], [2.822145, 2.829877, 7.985278], [2.82029, 2.835754, 15.970556], [5.647072, 0.002938, 3.992639], [5.645217, 0.008815, 11.977917], [5.643362, 0.014692, 19.963195], [2.823072, 2.826938, 3.992639], [2.821217, 2.832815, 11.977917], [2.819362, 2.838692, 19.963195], [2.881952, 5.392926, 2.002145], [2.880097, 5.398803, 9.987423], [2.878242, 5.40468, 17.972701], [5.589469, 2.570894, 2.003395], [5.587614, 2.576771, 9.988673], [5.585759, 2.582648, 17.973951], [2.764192, 0.26095, 5.983133], [2.762337, 0.266827, 13.968411], [0.056676, 3.082983, 5.981883], [0.054821, 3.08886, 13.967161], [0.052966, 3.094737, 21.952439], [1.406896, 1.428168, 23.953944], [1.406896, 1.428168, 31.931732], [1.406896, 1.428168, 39.90952], [4.230896, 1.428156, 23.95398], [4.230896, 1.428156, 31.931768], [4.230896, 1.428156, 39.909556], [4.235997, 1.411994, 1.8e-05], [1.406902, 4.252168, 23.953944], [1.406902, 4.252168, 31.931732], [1.406902, 4.252168, 39.90952], [4.230902, 4.252156, 23.95398], [4.230902, 4.252156, 31.931768], [4.230902, 4.252156, 39.909556], [4.236003, 4.235994, 1.8e-05], [5.642924, 0.016164, 25.948408], [5.642924, 0.016164, 33.926196], [5.642924, 0.016164, 41.903985], [2.818874, 2.840164, 25.948408], [2.818874, 2.840164, 33.926196], [2.818874, 2.840164, 41.903985], [1.406896, 1.428168, 27.942874], [1.406896, 1.428168, 35.920662], [1.406896, 1.428168, 43.89845], [4.230896, 1.428156, 27.942838], [4.230896, 1.428156, 35.920626], [4.230896, 1.428156, 43.898414], [1.406902, 4.252168, 27.942874], [1.406902, 4.252168, 35.920662], [1.406902, 4.252168, 43.89845], [4.230902, 4.252156, 27.942838], [4.230902, 4.252156, 35.920626], [4.230902, 4.252156, 43.898414], [5.642874, 0.01616, 21.959514], [5.642874, 0.01616, 29.937302], [5.642874, 0.01616, 37.915091], [5.642874, 0.01616, 45.892878], [2.818924, 2.84016, 29.937302], [2.818924, 2.84016, 37.915091], [2.818924, 2.84016, 45.892878], [5.642899, 0.016162, 23.953962], [5.642899, 0.016162, 31.93175], [5.642899, 0.016162, 39.909538], [2.818899, 2.840162, 23.953962], [2.818899, 2.840162, 31.93175], [2.818899, 2.840162, 39.909538], [2.824, 2.824, 0.0], [5.642899, 0.016162, 27.942856], [5.642899, 0.016162, 35.920644], [5.642899, 0.016162, 43.898432], [2.818899, 2.840162, 27.942856], [2.818899, 2.840162, 35.920644], [2.818899, 2.840162, 43.898432], [2.818913, 0.016161, 25.948408], [2.818913, 0.016161, 33.926196], [2.818913, 0.016161, 41.903985], [5.642885, 2.840161, 25.948408], [5.642885, 2.840161, 33.926196], [5.642885, 2.840161, 41.903985], [2.818885, 0.016163, 21.959514], [2.818885, 0.016163, 29.937302], [2.818885, 0.016163, 37.915091], [2.818885, 0.016163, 45.892878], [5.642913, 2.840163, 29.937302], [5.642913, 2.840163, 37.915091], [5.642913, 2.840163, 45.892878]]}, "structure_after_relaxing_A": {"symbols": ["O", "O", "O", "O", "O", "O", "O", "O", "O", "O", "O", "O", "O", "O", "O", "O", "O", "O", "O", "O", "O", "O", "O", "O", "O", "O", "O", "O", "O", "O", "O", "O", "O", "Zr", "Zr", "Zr", "Hf", "Hf", "Hf", "Hf", "Hf", "Hf", "Hf", "Hf", "Ca", "Ca", "Ca", "Ca", "Ca", "Ca", "Ca", "Ca", "Ca", "Ca", "Ca", "O", "O", "O", "O", "O", "O", "O", "O", "O", "O", "O", "O", "O", "O", "O", "O", "O", "O", "O", "O", "O", "O", "O", "O", "O", "O", "O", "O", "O", "O", "O", "O", "O", "O", "O", "O", "O", "O", "O", "Ta", "Ta", "Ta", "Ta", "Ta", "Ta", "Ta", "Ta", "Ta", "Ta", "Ta", "Ta", "Ta", "K", "K", "K", "K", "K", "K", "K", "K", "K", "K", "K", "K", "K"], "cell": [[5.648, 0.0, 0.0], [0.0, 5.648, 0.0], [-0.005101, 0.016162, 47.887326]], "positions": [[1.197998, 1.729129, 47.807799], [1.127236, 1.71018, 7.5447], [1.123061, 1.707333, 15.500843], [3.937703, 1.134625, 8.424943], [3.902533, 1.122021, 16.385543], [1.691566, 4.487638, 47.818099], [1.706587, 4.525129, 7.545613], [1.6856, 4.52598, 15.53836], [4.517054, 3.949574, 8.425856], [4.50214, 3.95961, 16.443092], [0.501873, 0.194573, 2.035128], [0.585097, 0.223828, 9.991059], [0.545457, 0.281602, 17.965537], [2.340422, 2.981151, 1.999675], [2.239393, 3.043224, 9.982417], [2.243631, 3.001344, 17.947474], [1.1314, 1.680236, 4.426056], [1.130846, 1.697982, 12.414355], [0.983433, 1.819249, 20.351224], [3.915104, 1.089341, 3.586104], [3.955041, 1.14444, 11.543495], [3.933489, 1.189599, 19.527745], [1.690038, 4.501846, 4.406843], [1.687394, 4.521191, 12.412339], [1.624318, 4.522882, 20.132761], [4.548613, 3.911932, 3.584489], [4.511589, 3.967649, 11.54148], [4.45182, 4.008807, 19.68686], [5.047925, 5.423551, 5.990775], [5.057337, 5.441803, 13.964775], [3.412811, 2.606762, 5.994769], [3.403041, 2.622407, 13.973417], [3.163426, 2.831644, 22.030238], [0.013621, -0.032129, 0.027116], [5.646145, 0.005877, 7.985278], [5.623872, 0.02842, 15.962994], [2.822145, 2.829877, 7.985278], [2.812913, 2.833197, 15.960398], [5.622651, -0.002676, 4.014431], [5.645217, 0.008815, 11.977917], [5.651671, 0.046024, 19.92754], [2.842798, 2.818355, 4.016078], [2.821217, 2.832815, 11.977917], [2.732383, 2.816862, 19.934084], [2.822322, 5.416922, 1.969004], [2.880097, 5.398803, 9.987423], [2.836761, 5.403579, 17.990004], [5.612873, 2.586723, 1.967159], [5.587614, 2.576771, 9.988673], [5.554802, 2.631128, 18.048202], [2.755831, 0.255914, 5.976398], [2.762337, 0.266827, 13.968411], [0.061716, 3.079039, 5.978332], [0.054821, 3.08886, 13.967161], [-0.073217, 3.10232, 21.937752], [1.382241, 1.448943, 23.833298], [1.406896, 1.428168, 31.931732], [1.408767, 1.436697, 39.899113], [4.244092, 1.418888, 24.043065], [4.230896, 1.428156, 31.931768], [4.23078, 1.436941, 39.910537], [3.997134, 1.296876, 0.387179], [1.384761, 4.19533, 23.833017], [1.406902, 4.252168, 31.931732], [1.409555, 4.258283, 39.898439], [4.249612, 4.228661, 24.075878], [4.230902, 4.252156, 31.931768], [4.230151, 4.25795, 39.909819], [4.378955, 4.031445, 0.397245], [5.727163, 0.003847, 25.960212], [5.642924, 0.016164, 33.926196], [5.662863, 0.025948, 41.885988], [2.771892, 2.822727, 25.957015], [2.818874, 2.840164, 33.926196], [2.799392, 2.852578, 41.902599], [1.417638, 1.425458, 27.971194], [1.406896, 1.428168, 35.920662], [1.41211, 1.448944, 43.918806], [4.24357, 1.425491, 27.928048], [4.230896, 1.428156, 35.920626], [4.232613, 1.4539, 43.847489], [1.419655, 4.249409, 27.969123], [1.406902, 4.252168, 35.920662], [1.412175, 4.265176, 43.920217], [4.240176, 4.251123, 27.92735], [4.230902, 4.252156, 35.920626], [4.224237, 4.269599, 43.848403], [5.448821, -0.13426, 22.046255], [5.639967, 0.013136, 29.939657], [5.642874, 0.01616, 37.915091], [5.541249, 0.027355, 45.836751], [2.835101, 2.837775, 29.939406], [2.818924, 2.84016, 37.915091], [2.935563, 2.848575, 45.921211], [5.630307, 0.097252, 23.960543], [5.642899, 0.016162, 31.93175], [5.644885, 0.022339, 39.910841], [2.83957, 2.909938, 23.953479], [2.818899, 2.840162, 31.93175], [2.818224, 2.846517, 39.903131], [2.761549, 2.812158, 0.019124], [5.65295, 0.018261, 27.950402], [5.642899, 0.016162, 35.920644], [5.64712, 0.052183, 43.897279], [2.820498, 2.8418, 27.948615], [2.818899, 2.840162, 35.920644], [2.836905, 2.87548, 43.882245], [2.825871, 0.030508, 25.973084], [2.818913, 0.016161, 33.926196], [2.820441, 0.033437, 41.891278], [5.655107, 2.857413, 25.979639], [5.642885, 2.840161, 33.926196], [5.648796, 2.85747, 41.891164], [2.810533, 0.097007, 21.986115], [2.824822, 0.016018, 29.944183], [2.818885, 0.016163, 37.915091], [2.819826, 0.064425, 45.834968], [5.645592, 2.840109, 29.943987], [5.642913, 2.840163, 37.915091], [5.639166, 2.885594, 45.832008]]}}, "run_times": ["r²SCAN relaxation of a strained layer in the DFT code, 4 runs (20 atoms): 26 to 139 s each on 16 vCPUs (AMD EPYC, Intel Xeon).", "r²SCAN bands and permittivity of a strained layer in the DFT code, 2 runs (20 atoms): 50 to 99 s each on 16 vCPUs (AMD EPYC, Intel Xeon).", "r²SCAN, HSE06, dielectric-dependent hybrid and spin–orbit levels of a strained layer in the DFT code, 2 runs (20 atoms): 91 to 194 s each on 16 vCPUs (AMD EPYC, Intel Xeon).", "r²SCAN relaxation of the superlattice (120 atoms): 450 s on 16 vCPUs (Intel Xeon)."]}